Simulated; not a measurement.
{"material": "amorphous Si₅₅Al₄₅ oxynitride with 38% N", "family": "silicate glasses and oxynitrides", "design": {"base": "Al", "second": "Si", "second_percent": 55, "third": null, "third_percent": 0, "fourth": null, "fourth_percent": 0, "nitrogen": 38}, "nominal_atomic_percent": {"Al": 18.06, "N": 22.75, "O": 37.12, "Si": 22.07}, "method": "One cell of this glass, which learned potentials quenched from the melt and DFT then relaxed. One cell's values scatter about the glass's. Springs kept the hot anions from pairing. So fast a quench leaves more disorder than a real glass has, and the composition may really crystallise or unmix. VASP then calculated the cells in r²SCAN+rVV10 at one k-point, without spin. A cell counts as relaxed if no force is over 0.15 eV/Å. A learned potential proposes how the ions follow a strain or a field, and directions in which it slides are pinned. That can leave one cell's modulus a fifth too high. The moduli are Voigt's averages, an upper bound. Neighbours are counted within 1.32 times the cation's usual distance to its three nearest anions, and their means are over the cations. The mean bond length averages each kind of bond's median. The formation energy is from the elements' crystals and molecules, whose runs had their own cutoff and k-meshes, with no correction. The electrons' responses are plain r²SCAN's. The spectrum is of independent electrons on a finer mesh, with the empty bands raised by HSE06's shift. Tauc's line is fitted where α is 30,000 to 200,000 per cm, and no gap is given where it ends well below the cells' lowest transitions. The index is at 633 nm, from ε∞ in a finite field, with that spectrum's dispersion.", "check_against_measurements": {"summary": "Against measurements on dense films and bulk glasses of oxides and oxynitrides, this method's mean error, and its root-mean-square error in a change, were: density 1% low and 5% (45 cases); Young's modulus 18% low and 21% (29 cases); index 1% high and 3% (34 cases); dielectric constant κ 3% low and 37% (76 cases); Tauc gap 13% low and 23% (31 cases, and 1 with no value). Over amorphous materials of all sorts, they were 1% high and 2% for 50 bond lengths, and 1% high and 13% for 53 coordination numbers. No formation energy or thermal conductivity was compared.", "properties": {"density": {"bar": "met", "least_change_taken_as_resolved": "12%"}, "Young's modulus": {"bar": "missed, with an error in a change of 21% (23% among films), against a bar of 11% and 64% for predicting no change", "least_change_taken_as_resolved": "26%"}, "refractive index": {"bar": "missed, with an error in a change of 4.1% among films, against a bar of 3.5% and 19% for predicting no change", "least_change_taken_as_resolved": "7%"}, "dielectric constant κ": {"bar": "missed, with an error in a change of 37% (45% among films), against a bar of 15% and 90% for predicting no change", "least_change_taken_as_resolved": "57%"}, "Tauc gap": {"bar": "missed, with an error in a change of 23%, against a bar of 9% and 39% for predicting no change", "least_change_taken_as_resolved": "26%"}, "mean bond length": {"bar": "missed, with an error in a change of 2.7% among films, against a bar of 2% and 22% for predicting no change", "least_change_taken_as_resolved": "4%"}, "mean coordination number": {"bar": "missed, with an error in a change of 13% (15% among films), against a bar of 10% and 69% for predicting no change", "least_change_taken_as_resolved": "17%"}}}, "atoms_in_the_cell": {"Al": 17, "N": 23, "O": 37, "Si": 23}, "density_g_per_cm3": 2.89, "youngs_modulus_gpa": 152.71, "mean_coordination": 4.125, "mean_bond_length_angstrom": 1.753, "formation_energy_ev_per_atom": -2.265, "bulk_modulus_gpa": 100.301, "shear_modulus_gpa": 61.268, "failures": [], "structure_from_the_learned_potential": {"cubic_cell_side_angstrom": 10.574, "positions_angstrom": {"Al": [[2.772, 1.125, 1.743], [8.511, 5.078, 5.957], [7.725, 7.727, 6.013], [4.996, 8.092, 1.714], [8.9, 4.602, 0.801], [7.123, 6.739, 3.357], [5.164, 9.056, 7.276], [4.137, 5.984, 7.57], [4.341, 9.397, 10.172], [8.143, 9.407, 3.721], [3.035, 10.051, 4.375], [3.644, 5.043, 4.878], [9.273, 7.857, 1.221], [9.571, 2.21, 9.818], [8.262, 10.292, 6.663], [8.961, 1.343, 1.732], [1.822, 4.493, 6.753]], "N": [[0.863, 5.506, 7.919], [3.593, 3.744, 3.653], [0.948, 8.293, 9.24], [9.218, 4.821, 9.56], [0.503, 2.836, 9.012], [8.576, 2.312, 3.496], [9.003, 9.016, 5.316], [3.244, 2.115, 8.301], [4.817, 7.712, 10.524], [1.119, 9.315, 4.014], [3.723, 4.436, 6.664], [9.891, 4.406, 4.948], [1.045, 2.595, 3.876], [3.721, 0.896, 3.28], [9.224, 9.974, 8.221], [7.12, 1.707, 1.45], [0.613, 8.392, 6.795], [7.63, 4.187, 7.265], [5.642, 2.361, 8.01], [6.12, 2.683, 3.889], [1.19, 5.022, 2.74], [7.602, 1.438, 6.234], [4.567, 10.163, 8.559]], "O": [[2.223, 0.471, 5.608], [1.946, 7.072, 0.972], [4.767, 1.326, 10.548], [9.392, 10.358, 2.702], [4.026, 8.567, 3.232], [4.562, 5.363, 9.135], [4.277, 9.123, 5.629], [8.282, 7.931, 2.66], [0.273, 8.797, 1.329], [6.994, 10.571, 9.946], [2.407, 2.794, 1.444], [7.013, 0.097, 3.973], [5.741, 6.715, 2.41], [7.032, 6.125, 9.515], [5.373, 7.313, 7.834], [9.88, 6.169, 1.287], [4.358, 2.055, 5.668], [8.494, 6.509, 7.231], [4.503, 6.527, 5.043], [2.729, 9.606, 0.406], [1.145, 0.54, 1.89], [10.19, 1.511, 5.456], [9.432, 0.576, 0.085], [6.902, 9.113, 6.868], [10.532, 6.965, 4.475], [2.854, 7.12, 7.464], [9.52, 2.928, 0.926], [6.482, 8.158, 4.468], [7.685, 6.167, 4.898], [1.476, 2.716, 6.615], [5.395, 9.855, 1.214], [7.589, 4.502, 2.024], [1.139, 4.863, 10.568], [8.541, 8.594, 10.475], [8.197, 2.084, 8.817], [1.858, 5.36, 5.207], [1.156, 0.329, 8.169]], "Si": [[1.317, 7.203, 7.867], [4.618, 1.253, 8.869], [0.498, 5.466, 4.279], [0.982, 5.801, 1.259], [0.424, 9.92, 2.621], [7.264, 1.556, 4.588], [6.147, 0.639, 0.627], [4.42, 2.279, 4.037], [9.956, 2.791, 4.379], [8.045, 5.393, 8.454], [1.255, 1.657, 5.304], [0.305, 4.531, 9.205], [1.566, 8.48, 0.236], [0.286, 9.506, 8.098], [1.595, 1.888, 8.173], [2.106, 3.513, 2.848], [8.523, 10.041, 9.77], [4.839, 8.014, 4.535], [5.477, 6.641, 9.463], [4.276, 2.854, 7.089], [7.175, 3.001, 2.573], [7.293, 2.522, 7.571], [0.098, 8.483, 5.162]]}}, "structure_relaxed_by_dft": {"cubic_cell_side_angstrom": 10.507, "positions_angstrom": {"Al": [[2.671, 0.992, 1.673], [8.442, 5.053, 5.919], [7.616, 7.674, 5.946], [4.963, 8.01, 1.754], [8.905, 4.633, 0.807], [7.164, 6.313, 3.136], [5.119, 9.024, 7.223], [4.185, 5.978, 7.392], [4.353, 9.406, 10.174], [7.911, 9.212, 3.696], [3.024, 9.952, 4.347], [3.657, 4.993, 4.798], [9.204, 7.835, 1.2], [9.519, 2.229, 9.782], [8.228, 10.22, 6.593], [8.952, 1.324, 1.743], [1.85, 4.484, 6.696]], "N": [[0.856, 5.504, 7.827], [3.598, 3.712, 3.557], [1.023, 8.279, 9.192], [9.161, 4.842, 9.503], [0.499, 2.86, 8.961], [8.544, 2.291, 3.469], [8.916, 8.939, 5.257], [3.23, 2.121, 8.261], [4.748, 7.683, 10.496], [1.083, 9.261, 3.987], [3.734, 4.386, 6.576], [9.835, 4.365, 4.933], [1.067, 2.577, 3.87], [3.656, 0.86, 3.228], [9.185, 9.931, 8.153], [7.094, 1.788, 1.401], [0.612, 8.357, 6.748], [7.547, 4.177, 7.233], [5.615, 2.32, 7.967], [6.086, 2.689, 3.867], [1.185, 4.963, 2.694], [7.574, 1.443, 6.192], [4.49, 10.084, 8.517]], "O": [[2.233, 0.424, 5.608], [1.999, 7.094, 1.029], [4.702, 1.236, 0.002], [9.198, 10.187, 2.658], [3.962, 8.485, 3.236], [4.472, 5.351, 9.013], [4.254, 9.051, 5.59], [8.14, 7.747, 2.58], [0.262, 8.768, 1.307], [6.944, 0.014, 9.896], [2.379, 2.696, 1.381], [6.921, 0.103, 3.927], [5.597, 6.624, 2.556], [6.935, 6.065, 9.513], [5.38, 7.294, 7.794], [9.867, 6.171, 1.275], [4.336, 2.011, 5.608], [8.39, 6.494, 7.177], [4.517, 6.469, 5.137], [2.71, 9.696, 0.521], [0.96, 0.617, 1.924], [10.147, 1.459, 5.435], [9.38, 0.591, 0.086], [6.851, 9.094, 6.837], [10.453, 6.907, 4.428], [2.872, 7.091, 7.355], [9.47, 2.958, 0.956], [6.464, 8.161, 4.471], [7.584, 6.074, 4.82], [1.483, 2.711, 6.574], [5.447, 9.769, 1.288], [7.596, 4.62, 2.134], [1.181, 4.913, 10.459], [8.494, 8.537, 10.36], [8.162, 2.082, 8.776], [1.88, 5.333, 5.14], [1.165, 0.351, 8.159]], "Si": [[1.352, 7.185, 7.799], [4.578, 1.232, 8.818], [0.505, 5.413, 4.237], [1.034, 5.805, 1.25], [0.327, 9.86, 2.633], [7.21, 1.537, 4.561], [6.127, 0.651, 0.668], [4.382, 2.233, 3.967], [9.916, 2.753, 4.376], [7.957, 5.385, 8.416], [1.283, 1.619, 5.279], [0.31, 4.554, 9.124], [1.588, 8.487, 0.272], [0.309, 9.465, 8.051], [1.584, 1.909, 8.132], [2.103, 3.448, 2.777], [8.473, 9.999, 9.684], [4.85, 7.928, 4.504], [5.382, 6.611, 9.41], [4.262, 2.819, 7.029], [7.16, 3.01, 2.583], [7.257, 2.508, 7.53], [0.069, 8.424, 5.122]]}}, "run_times": ["melt and quench on the learned potential PET-MAD-S 1.6 (with VASP's single points, to correct its pressure), 6 runs (97 to 102 atoms): 5,238 to 6,660 s each on 4 vCPUs (AMD EPYC, Intel Xeon).", "r²SCAN+rVV10 relaxation in VASP, 6 runs (97 to 102 atoms): 261 to 416 s each on 16 vCPUs (AMD EPYC, Intel Xeon).", "r²SCAN response to a field in VASP, 4 runs (97 to 102 atoms): 392 to 834 s each on 16 vCPUs (AMD EPYC, Intel Xeon).", "r²SCAN+rVV10 force constants in VASP, 4 runs (97 to 102 atoms): 314 to 1,457 s each on 16 vCPUs (AMD EPYC, Intel Xeon).", "r²SCAN+rVV10 elastic constants in VASP, 6 runs (97 to 102 atoms): 663 to 818 s each on 16 vCPUs (AMD EPYC).", "HSE06 levels in VASP, 4 runs (97 to 102 atoms): 78 to 121 s each on 16 vCPUs (AMD EPYC, Intel Xeon).", "r²SCAN optical spectrum in VASP, 4 runs (97 to 102 atoms): 323 to 601 s each on 16 vCPUs (AMD EPYC, Intel Xeon)."]}